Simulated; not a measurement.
{"formula": "Zr4Co3Rh", "space_group": "Pm", "property": "surface energy and work function", "of": {"face": "(1 0 0)", "terminations": ["Zr, with Co at 0.11 Å beneath it as cut", "Zr, with Rh at 0.13 Å beneath it as cut"]}, "method": {"name": "r²SCAN on a slab", "program": "dft", "known_error": "In our r²SCAN tests on four faces of Fe and Ni, work functions were 0.25 to 1.0 eV too low, and Fe's mean surface energy matched measurement; other magnets' are untested."}, "notes": ["The slab was started in the crystal's magnetic order, and no other was tried at the face.", "The surface stress is rough: in our test on one face of a metal, it went from 0.8 to 1.9 N/m with the mesh and the thickness.", "The moments are sizes, for each element's outermost atoms, however deep those lie. Each is within a sphere whose radius is about 0.4 of its atom's shortest bond, so a change in that bond at the face changes the value by that alone.", "The cut breaks 23.0 Zr–Zr (3.30 to 3.53 Å), 15.3 Zr–Co (2.55 to 2.86 Å), 7.7 Co–Rh (2.79 Å) and 7.7 Zr–Rh (2.76 to 2.77 Å) bonds per nm², for the two new faces together.", "The slab's two sides differ, so its energy and stress are their means, and any pair of numbers is in the order of the terminations.", "The slab is bare and stoichiometric. A learned potential (PET-OMat) chose its cut and starting positions, from which r²SCAN relaxed it, with its middle held. A reconstruction may have been missed, and no other thickness was tried.", "The remaining notes are on the crystal's structure and ground state.", "r²SCAN puts the magnetic metals Cr, Fe and Co too low in energy beside many of their compounds, so one that has been made can seem unstable, most of all where that element is among its competing phases.", "r²SCAN can give a metal moments that are too large, or that the real one lacks, and can choose the wrong order."], "structure": {"cell": {"a": 5.133, "b": 4.313, "c": 6.047, "beta": 90.83}, "sites": [["Zr", "1a", 0, 0, 0], ["Zr", "1a", 0.2354, 0, 0.5149], ["Zr", "1b", 0.507, 0.5, 0.1501], ["Zr", "1b", 0.7204, 0.5, 0.6593], ["Co", "1a", 0.5223, 0, 0.8788], ["Co", "1a", 0.7, 0, 0.3801], ["Co", "1b", 0.2045, 0.5, 0.7863], ["Rh", "1b", 0.0252, 0.5, 0.2868]], "relaxed_in": "r²SCAN", "starting_structure": "a calculated one from the Open Quantum Materials Database", "slab": {"atoms": 24, "thickness_A": 15.4, "surface_cell": {"a": 4.31, "b": 6.05, "gamma": 90.0}}}, "values": {"mean_surface_energy_J_per_m2": 1.84, "work_function_eV": [3.84, 3.89], "mean_tensile_surface_stress_averaged_over_directions_N_per_m": 2.4, "outer_atoms_move_out_from_slab_middle_A": [{"Zr": -0.14}, {"Zr": -0.17}], "moment_within_spheres_of_topmost_atoms_μB": [{"Co": 0.72}, {"Co": 1.26}], "their_moment_within_spheres_in_the_crystal_μB": [{"Co": 0.9}, {"Co": 0.92}]}, "ground_state": {"method": "r²SCAN", "program": "dft", "energy_above_hull_meV_per_atom": 104, "magnetic_order": "ferrimagnetic"}, "notes_on_the_results": {"notes": ["Another cut of this face gives 1.92 J/m², as the mean of its two sides."]}, "run_times": {"this_property": ["The learned potential PET-OMat, first guess at the structure, which DFT may not use (8 atoms): 8 s on 4 vCPUs (AMD EPYC).", "The learned potential PET-OMat, screening and relaxations of candidate slabs, 3 runs (at most 96 atoms): from 41 s (1 face) to 3.9 min (15 faces) on 16 vCPUs, summing to 5.6 min.", "r²SCAN relaxation in a fixed cell, 5 runs (spin-polarised, cell with vacuum): from 88 s (16 atoms, 72 k-points, 6 steps) to 18 min (40 atoms, 32 k-points, 6 steps) on 16 vCPUs, summing to 37 min.", "r²SCAN single point, 9 runs (spin-polarised): from 45 s (8 atoms, 1,573 k-points) to 5.5 min (24 atoms, 117 k-points, cell with vacuum) on 16 vCPUs, summing to 28 min.", "Together these used 19 vCPU-hours.", "These runs were for 5 cuts of its faces together."]}}